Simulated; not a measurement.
{"formula": "AgCoF6", "space_group": "P-1", "property": "surface energy and band edges", "of": {"face": "(0 1 0)", "termination": "F, with F at 0.93 Å and F at 1.05 Å beneath it as cut"}, "method": {"name": "r²SCAN+U+rVV10 (U = 2.3 eV on Co) on a slab", "program": "dft", "known_error": "Magnets with a gap are untested, and on ten faces of other crystals ionisation energies were on average 0.8 eV too low in r²SCAN and 0.4 eV off in HSE06, and up to 1.7 and 1.1 too low. No slab in those tests had a U."}, "notes": ["The slab was started in the crystal's magnetic order, and no other was tried at the face.", "The moments are sizes, for each element's outermost atoms, however deep those lie. Each is within a sphere whose radius is about 0.4 of its atom's shortest bond, so a change in that bond at the face changes the value by that alone.", "The cut breaks 7.7 Ag–F (2.48 Å) bonds per nm², for the two new faces together.", "In the slab's middle, the orbitals that have a U started from the crystal's own filling. Near its faces they went on from a thinner slab's, which had started from that too. The free atoms were slightly shaken. The outer ions' other fillings weren't searched, and one may lie lower.", "The slab is bare and stoichiometric. A learned potential (PET-OMat) chose its cut and starting positions, from which r²SCAN+U+rVV10 relaxed it, with its middle held. A reconstruction may have been missed.", "The remaining notes are on the crystal's structure and ground state.", "In our tests on five chlorides and bromides, the gap in r²SCAN with a U was up to 1.5 eV too narrow. We have tested no fluoride, whose gap may be several eV too narrow.", "r²SCAN+U+rVV10 can choose the wrong magnetic order, or give one to a crystal that really has none."], "values": {"surface_energy_J_per_m2": 0.28, "ionisation_energy_eV": 9.19, "electron_affinity_eV": 8.32, "gap_at_face_eV": 0.87, "tensile_surface_stress_averaged_over_directions_N_per_m": 0.1, "outer_atoms_move_out_from_slab_middle_A": {"F": -0.03}, "moment_within_spheres_of_topmost_atoms_μB": {"Co": 2.93}, "their_moment_within_spheres_in_the_crystal_μB": {"Co": 2.97}}, "structure": {"cell": {"a": 4.846, "b": 4.898, "c": 5.343, "alpha": 64.71, "beta": 89.09, "gamma": 63.6}, "sites": [["Ag", "1a", 0, 0, 0], ["Co", "1f", 0.5, 0, 0.5], ["F", "2i", 0.1056, 0.1456, 0.2536], ["F", "2i", 0.2424, 0.1749, 0.7477], ["F", "2i", 0.456, 0.4161, 0.2861]], "relaxed_in": "r²SCAN+U+rVV10 (U = 2.3 eV on Co)", "starting_structure": "a calculated one, made by putting other elements into a structure from the Materials Project or the Crystallography Open Database and relaxing it with the learned potential PET-OMat", "slab": {"atoms": 80, "thickness_A": 19.4, "surface_cell": {"a": 7.27, "b": 7.16, "gamma": 84.4}}}, "ground_state": {"method": "r²SCAN+U+rVV10", "program": "dft", "energy_above_hull_meV_per_atom": 14, "magnetic_order": "antiferromagnetic"}, "notes_on_the_results": {"notes": ["A calculation of the band edges in HSE06 failed."]}, "run_times": {"this_property": ["The learned potential PET-OMat, first guess at the structure, which DFT may not use (16 atoms): 11 s on 4 vCPUs (AMD EPYC).", "The learned potential PET-OMat, screening and relaxations of candidate slabs, 6 runs: from 8 s (at most 96 atoms) to 8.5 min (at most 96 atoms, 13 faces) on 16 vCPUs, summing to 19 min.", "r²SCAN+U+rVV10 relaxation in a fixed cell, 10 runs (spin-polarised): from 47 s (16 atoms, 160 k-points, 5 steps) to 16 min (160 atoms, 8 k-points, cell with vacuum, 7 steps) on 16 vCPUs (AMD EPYC), summing to 64 min.", "r²SCAN+U+rVV10 relaxation in a fixed cell (160 atoms, 8 k-points, spin-polarised, cell with vacuum, 7 steps): 8.0 min on 32 vCPUs (AMD EPYC).", "r²SCAN+U+rVV10 single point, 13 runs (spin-polarised): from 12 s (16 atoms, 160 k-points) to 8.1 min (160 atoms, 8 k-points, cell with vacuum) on 16 vCPUs (AMD EPYC), summing to 35 min.", "r²SCAN+U+rVV10 single point with band energies, 6 runs (spin-polarised): from 9 s (16 atoms, 40 k-points, bands at 1 k-point) to 18 min (160 atoms, 8 k-points, bands at 17 k-points, cell with vacuum) on 16 vCPUs (AMD EPYC), summing to 52 min.", "HSE06 single point with band energies (16 atoms, 40 k-points, bands at 5 k-points, spin-polarised): 35 s on 16 vCPUs (AMD EPYC).", "HSE06 single point, unfinished (48 atoms, 9 k-points, spin-polarised, cell with vacuum): 20 h on 16 vCPUs (AMD EPYC).", "HSE06 single point, with its SCF unconverged (112 atoms, 6 k-points, spin-polarised, cell with vacuum): 1.8 h on 32 vCPUs (Intel Xeon).", "HSE06 single point, out of memory (112 atoms, 6 k-points, spin-polarised, cell with vacuum): 78 s on 16 vCPUs (AMD EPYC).", "Together these used 428 vCPU-hours.", "These runs were for 4 cuts of its faces together."]}}